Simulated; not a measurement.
{"formula": "BaCaAs2", "space_group": "P-6m2", "property": "Seebeck coefficient against doping and temperature", "of": {"carriers": "electrons"}, "method": {"name": "Boltzmann equation at a constant relaxation time, on HSE06's bands with spin–orbit coupling, as our own script fitted them to its levels and r²SCAN's", "program": "The DFT code and BoltzTraP2 26.3.1", "known_error": "In our tests on five undoped semimetals at 300 K, it had the wrong sign in two, and missed the measured coefficients by 8 to 79 μV/K, while it gave another, Fe₂VAl, a false gap of about 1 eV. In later tests with the DFT code on ScAs and WSi₂, whose bands overlap by over 1 eV, it had the right signs, and missed their small coefficients by up to 7 μV/K. In our tests on 16 doped crystals with gaps under 1 eV in r²SCAN, it missed 66 measured coefficients by 20 μV/K in the median, and nine in ten by under 70."}, "notes": ["BoltzTraP2 interpolated the bands from 142 k-points that symmetry leaves distinct, and misses further points near the edges by about 1 meV.", "The undoped values hang on the gap, and the coefficient above all on the assumption that electrons and holes have the same relaxation time. At 300 K they hold only for a perfect crystal, since a real one's defects can outnumber so few carriers.", "Each mass is that of one parabolic band with as many electrons and the same conductivity or Seebeck coefficient. Those are of the electrons alone, and count the undoped crystal's own among them.", "The values without an axis are for grains of all orientations side by side.", "While one sign of carrier conducts, the coefficient depends on how the relaxation time changes with energy, and not on its length. The second set of values has scattering in proportion to the density of states, which in doped crystals missed measurements by more, nearly always falling short, and sometimes had the wrong sign.", "Doping only moves the Fermi level in the static crystal's bands, which is crude at 10²¹ per cm³. Phonon drag and polarons are left out, and whether the crystal can be so doped or so heated isn't calculated."], "caution": "Some of these results are doubtful; see the notes after them.", "values": {"net_doping_per_cm3": [1e+18, 1e+19, 1e+20, 1e+21], "seebeck_coefficient_microvolt_per_K": {"300 K": [-364, -179, -57, null], "600 K": [-408, -267, -108, null], "900 K": [-236, -296, -154, null]}, "seebeck_coefficient_with_scattering_by_density_of_states_microvolt_per_K": {"300 K": [-311, -132, -28, null], "600 K": [-374, -210, -60, null], "900 K": [-278, -245, -91, null]}, "seebeck_coefficient_by_axis_microvolt_per_K": {"a": {"300 K": [-359, -174, -52, null], "600 K": [-316, -257, -99, null], "900 K": [5, -232, -138, null]}, "c": {"300 K": [-366, -180, -58, null], "600 K": [-432, -269, -110, null], "900 K": [-324, -312, -157, null]}}, "conductivity_over_relaxation_time_1e18_per_ohm_m_s": {"300 K": [0.12, 1.2, 11, null], "600 K": [0.13, 1.1, 10, null], "900 K": [0.49, 1.2, 9.9, null]}, "conductivity_over_relaxation_time_by_axis_1e18_per_ohm_m_s": {"a": {"300 K": [0.038, 0.36, 2.9, null], "600 K": [0.042, 0.33, 2.8, null], "900 K": [0.2, 0.35, 2.6, null]}, "c": {"300 K": [0.29, 2.9, 26, null], "600 K": [0.32, 2.7, 26, null], "900 K": [1.1, 2.9, 25, null]}}, "undoped_seebeck_coefficient_microvolt_per_K": {"300 K": -409, "600 K": -249, "900 K": -200}, "undoped_seebeck_coefficient_with_scattering_by_density_of_states_microvolt_per_K": {"300 K": -605, "600 K": -353, "900 K": -270}, "undoped_seebeck_coefficient_by_axis_microvolt_per_K": {"a": {"300 K": 68, "600 K": 64, "900 K": 64}, "c": {"300 K": -628, "600 K": -385, "900 K": -308}}, "undoped_conductivity_over_relaxation_time_1e18_per_ohm_m_s": {"300 K": 0.0003, "600 K": 0.058, "900 K": 0.45}, "undoped_conductivity_over_relaxation_time_by_axis_1e18_per_ohm_m_s": {"a": {"300 K": 0.00014, "600 K": 0.026, "900 K": 0.19}, "c": {"300 K": 0.00062, "600 K": 0.12, "900 K": 0.96}}, "undoped_carriers_of_each_sign_per_cm3": {"300 K": 1800000000000000.0, "600 K": 3.8e+17, "900 K": 3.2e+18}, "fermi_level_above_the_conduction_band_bottom_eV": {"300 K": [-0.04, 0.03, 0.19, null], "600 K": [-0.14, -0.02, 0.18, null], "900 K": [-0.17, -0.08, 0.15, null]}, "conductivity_mass_in_electron_masses": {"300 K": [0.23, 0.24, 0.26, null], "600 K": [0.25, 0.25, 0.27, null], "900 K": [0.26, 0.27, 0.28, null]}, "seebeck_mass_in_electron_masses": {"300 K": [0.37, 0.37, 0.41, null], "600 K": [0.39, 0.39, 0.43, null], "900 K": [0.42, 0.42, 0.45, null]}, "highest_power_factor_over_relaxation_time_1e10_W_per_m_K2_s": {"300 K": 4.1, "600 K": 13, "900 K": 32}, "doping_at_that_power_factor_per_cm3": {"300 K": 2e+19, "600 K": 6e+20, "900 K": 7e+20}, "seebeck_coefficient_at_that_power_factor_microvolt_per_K": {"300 K": -125, "600 K": -52, "900 K": -80}, "with_a_coefficient_of_at_least_100_microvolt_per_K": {"highest_power_factor_over_relaxation_time_1e10_W_per_m_K2_s": {"600 K": 12, "900 K": 26}, "doping_at_that_power_factor_per_cm3": {"600 K": 8e+19, "900 K": 3e+20}, "seebeck_coefficient_at_that_power_factor_microvolt_per_K": {"600 K": -121, "900 K": -100}}, "gap_of_these_bands_eV": 0.44}, "structure": {"cell": {"a": 4.751, "c": 6.362}, "sites": [["Ba", "1a", 0, 0, 0], ["Ca", "1d", "1/3", "2/3", 0.5], ["As", "2i", "2/3", "1/3", 0.3019]], "relaxed_in": "r²SCAN+rVV10", "starting_structure": "a calculated one from the Open Quantum Materials Database"}, "ground_state": {"method": "r²SCAN+rVV10", "program": "dft", "energy_above_hull_meV_per_atom": 2, "magnetic_order": "none"}, "notes_on_the_results": {"notes": ["The bands are r²SCAN's, corrected by a fit to HSE06's own levels at 46 k-points. Near the edges the fit misses a point that is left out of it by about 1 meV, on average.", "The bands have a gap of 0.44 eV, against a gap of 0.15 eV in r²SCAN with spin–orbit coupling.", "Within 0.3 eV of their bottom, the conduction bands have minima at A (one valley). Valleys with a barrier of under 15 meV between them count as one.", "The undoped crystal's own electrons and holes change the coefficient by 10 μV/K or more up to 10¹⁸ per cm³ at 600 K and up to 10¹⁹ at 900 K, and the second set's often at heavier doping and lower temperature too. Those values hang on the gap, and on giving electrons and holes the same relaxation time.", "A null Seebeck coefficient at one doping is where the Fermi level would lie over 0.5 eV beyond the gap, which wasn't calculated.", "The highest power factor is sought among the dopings of 10¹⁷ to 10²¹ per cm³ that give the coefficient the carriers' own sign, and leave the Fermi level within 0.5 eV of the gap. At 600 and 900 K it is still rising at one of those limits. At 600 and 900 K its coefficient is under 100 μV/K in size, so the carriers' own conduction of heat would leave a poor thermoelectric.", "The remaining notes are on the crystal's structure and ground state.", "In r²SCAN+rVV10, a gap as narrow as this crystal's is often half the real one, or less."]}, "run_times": {"this_property": ["r²SCAN single point, 2 runs (4 atoms): 5 s (100 k-points) and 7 s (384 k-points) on 4 vCPUs (AMD EPYC).", "r²SCAN single point with band energies, 2 runs (4 atoms, 245 k-points): 9 s (bands at 12 k-points) and 21 s (bands at 104 k-points) on 4 vCPUs (AMD EPYC).", "r²SCAN+SOC single point with band energies, 5 runs (4 atoms, 180 k-points): from 11 s (bands at 15 k-points) to 19 s (bands at 37 k-points) on 4 vCPUs, summing to 67 s.", "r²SCAN+SOC single point with band energies (4 atoms, 180 k-points, bands at 82 k-points): 14 s on 16 vCPUs (AMD EPYC).", "Gaussian-process model of a hybrid's correction to the bands, 3 runs: 1 s each on 4 vCPUs (AMD EPYC), summing to 3 s.", "HSE06+SOC single point with band energies, 2 runs (4 atoms, 100 k-points, light settings): 86 s (bands at 18 k-points) and 1.7 min (bands at 13 k-points) on 16 vCPUs (AMD EPYC).", "BoltzTraP2, band interpolation and Boltzmann transport (4 atoms, 6 bands, 142 irreducible k-points): 16 s on 4 vCPUs (AMD EPYC).", "BoltzTraP2, band interpolation and search for valleys (4 atoms, 6 bands, 142 irreducible k-points): 17 s on 4 vCPUs (AMD EPYC).", "Together these used 63 vCPU-minutes."]}}